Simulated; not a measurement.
{"formula": "NiSiSe", "space_group": "Pca2_1", "property": "orbital make-up of the electronic states", "method": {"name": "r²SCAN, with Löwdin's projections of the states", "program": "our DFT code", "known_error": "In our tests on 61 crystals, our DFT code and VASP agreed within 0.05 eV on a centre and 1 point on a share nine times in ten, but another choice of orbitals often changes a share by 10 to 60% of itself, and typically moves a centre by 0.1 eV, or by 0.3 for an early metal's d and 0.7 for a metal's p."}, "notes": ["Our DFT code projects the states on free atoms' orbitals, made orthogonal by Löwdin's method, and our own script averages over energy, so counts and shares are approximate.", "A shell's centre is the mean energy of the middle 80% of its filled states, over all its element's atoms, and its marks are the means around their 10% and 90% points. Its count includes its share of the bonds, so a formally empty shell has one too.", "Energies are from the valence-band top, and states are counted down to −12 eV, or −17 for Si 3p and Se 4p. A shell may have gaps between its marks, so its centre is a mean and needn't be a level. Weight in a distant band can pull a mark far out, and the centre too.", "The shares of the highest filled and the lowest empty state are means over any states that are degenerate with them. Those within 0.3 eV can differ, since a flatter band nearby can outweigh that state.", "The rest of the states lies in shells that aren't named, such as most elements' outer s, or in no orbital, as between the atoms. Most metals' empty p shells aren't projected on, so their neighbours' counts and shares take in part of that weight.", "These states are calculated without spin–orbit coupling, which would split Se 4p."], "caution": "The crystal's structure or ground state is in some doubt; see the notes after the results.", "values": {"filled_shells": {"Ni 3d": {"electrons_per_atom": 8.8, "centre_eV": -2.33, "lower_mark_eV": -4.0, "upper_mark_eV": -1.4}, "Si 3p": {"electrons_per_atom": 2.6, "centre_eV": -3.56, "lower_mark_eV": null, "upper_mark_eV": -0.9}, "Se 4p": {"electrons_per_atom": 4.4, "centre_eV": -3.79, "lower_mark_eV": -7.2, "upper_mark_eV": -0.9}}, "shares_within_0.3_eV_of_the_valence_band_top_percent": {"Se 4p": 49, "Si 3p": 23, "Ni 3d": 18, "the rest": 9}, "shares_within_0.3_eV_of_the_conduction_band_bottom_percent": {"Ni 3d": 52, "Se 4p": 17, "Si 3p": 12, "the rest": 19}, "shares_of_the_highest_filled_state_percent": {"Se 4p": 52, "Si 3p": 28, "Ni 3d": 13, "the rest": 7}, "shares_of_the_lowest_empty_state_percent": {"Ni 3d": 60, "Se 4p": 15, "Si 3p": 7, "the rest": 18}}, "structure": {"cell": {"a": 5.68, "b": 5.756, "c": 5.645}, "sites": [["Ni", "4a", 0.0101, 0.2406, 0], ["Si", "4a", 0.1196, 0.1195, 0.3787], ["Se", "4a", 0.1201, 0.6357, 0.1155]], "relaxed_in": "r²SCAN", "starting_structure": "a calculated one from the Alexandria database"}, "ground_state": {"method": "r²SCAN", "program": "our DFT code", "energy_above_hull_meV_per_atom": 202, "magnetic_order": "none"}, "notes_on_the_results": {"notes": ["Part of Si 3p lies far down, among the s bands, which pull its lower mark down to −9.5 eV, so that isn't given as a value.", "The remaining notes are on the crystal's structure and ground state.", "In r²SCAN, a gap as narrow as this crystal's is often half the real one, or less."]}, "run_times": {"this_property": ["Our DFT code, r²SCAN single point with density of states (12 atoms, 5×5×5 k-mesh, 10×10×10 k-mesh for the density of states): 82 s on 16 vCPUs (Intel Xeon)."]}}